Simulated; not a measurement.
{"material": "Al0.75Sc0.25N with B on 8.33% of the cation sites, as a (0001) film at -3% biaxial strain", "series": ["Wurtzites with 4 B on cation sites, in a cell of 48 formula units, as a film at -3% strain: the host changes", "Al0.75Sc0.25N with 4 B on cation sites, in a cell of 48 formula units, as a film: the strain changes", "Al0.75Sc0.25N with 4 X on cation sites, in a cell of 48 formula units, as a film at -3% strain: the element X changes", "Al0.75Sc0.25N with n B on cation sites, in a cell of 48 formula units, as a film at -3% strain: the number n changes"], "method": "Plane-wave PAW DFT in our DFT code, with static nuclei, in a neutral periodic cell of 48 formula units, Al32Sc12B4N48. Structures were searched with the learned potential PET-MAD, which also proposed the steps, and relaxed on r²SCAN+rVV10's forces at the k-point (¼, ¼, ¼). Values in r²SCAN, PBEsol and LDA are each relaxed again in that functional, on its own lattice, and HSE06's are single points on the r²SCAN+rVV10 structures. Energies, gaps and charges are taken on four k-points that include Γ, after a search for lower electronic states, which also tries spin in the main method, and in the others if the gap is narrow. A gap is between the last filled and the first empty level there, a defect's included. The smooth cutoff is centred at 570 eV, or 510 eV in HSE06. The film is a bulk cell with no surfaces, whose plane is held at this strain from the same composition's stress-free wurtzite phase (positive is tensile). Its height is free. The cations are in one fixed quasi-random arrangement. Coordinations are Hoppe's effective ones, with their weighted bond lengths. The layered structure is the wurtzite's own cell, relaxed with each column's mean buckling held at zero, so it needn't be a minimum. Two cells' levels are lined up by the mean electrostatic potential at their N atoms. There is no vibrational, surface or interface energy.", "known_errors": ["The checks against measurements give mean differences, for r²SCAN+rVV10 unless another method is named. Our marks were set beforehand. A value's is in brackets, and changes between compositions or stresses have to be within 50% of their size, with 80% going the right way.", "The lattice constant a, against AlScN and GaScN films: 0.8% off on 13 values (mark 1%); the changes are 31% off; 9 of 9 go the right way. This met our marks.", "The ratio c/a, against AlScN, AlBN, GaScN and ZnMgO films: 0.9% off on 20 values (mark 1.5%); the changes are 33% off; 12 of 12 go the right way. This met our marks.", "The HSE06 gap, against AlScN, AlBN, AlYN and ZnMgO films: 12% off on 13 values (mark 10%); the changes are 39% off; 7 of 8 go the right way. This missed our marks.", "The dopant's share past which rock salt is lower than wurtzite, against where it first appears in films: 33% off on 4 values (mark 25%). This missed our marks. It's 49% against 35 to 40% in AlScN, 37% against 58% in ZnMgO, and 19% against 30% in AlCrN.", "Other dopants weren't checked, nor the effects of vacancies or strain.", "VASP's r²SCAN+rVV10 differs by 1% on 7 energies (of 339 meV per formula unit on average).", "In undoped crystals, on 33 energies (of 350 meV per formula unit on average), the differences from the RPA are 3% for r²SCAN+rVV10, 5% for r²SCAN, 9% for PBEsol, 6% for LDA and 4% for HSE06.", "A doped cell's stress-free phases are searched twice, the second time harder. So a lower form may remain.", "Another quasi-random arrangement of the dopants changed 36 energies between phases by 5% on average, and 27 meV per formula unit at most."], "energy_over_the_wurtzite_phase_meV_per_formula_unit": {"layered hexagonal (held flat)": {"r²SCAN+rVV10": 345.4, "r²SCAN": 347.6, "PBEsol": 314.6, "LDA": 319.1, "HSE06": 340.9, "methods_agree_on_the_sign": "yes"}}, "lowest_of_these": {"r²SCAN+rVV10": "wurtzite", "r²SCAN": "wurtzite", "PBEsol": "wurtzite", "LDA": "wurtzite", "HSE06": "wurtzite"}, "changes": {"from": "Al0.75Sc0.25N with B on 8.33% of the cation sites, as a (0001) film at 0% biaxial strain", "the layered hexagonal (held flat) phase's energy over the wurtzite phase's, in meV per formula unit": {"r²SCAN+rVV10": 138.3, "r²SCAN": 131.8, "PBEsol": 141.1, "LDA": 149.5, "HSE06": 133.4, "methods_agree_on_the_sign": "yes"}, "the wurtzite phase's gap, in eV": {"r²SCAN+rVV10": 0.28, "r²SCAN": 0.27, "PBEsol": 0.28, "LDA": 0.31, "HSE06": 0.25, "methods_agree_on_the_sign": "yes"}, "the wurtzite phase's last filled and first empty levels, in eV": {"HSE06": [-0.1, 0.15]}}, "phases": {"wurtzite": {"search": "PET-MAD relaxed 17 starts, of which 17 kept this phase, and r²SCAN+rVV10 refined 1.", "r²SCAN+rVV10": {"a_A": 3.11, "c_A": 5.095, "c_over_a": 1.638, "mean_u": 0.3736, "least_and_most_buckling_of_a_column_A": [0.42, 0.95], "volume_per_cation_site_A3": 21.33, "by_element": {"Al": {"coordination": 4.0, "bond_A": 1.876, "bader_charge_e": 2.5}, "B": {"coordination": 2.9, "bond_A": 1.5, "bader_charge_e": 2.26}, "Sc": {"coordination": 3.9, "bond_A": 2.047, "bader_charge_e": 1.87}, "N": {"coordination": 3.2, "bond_A": 1.816, "bader_charge_e": -2.32}}, "mean_stress_in_the_plane_GPa": -10.7}, "r²SCAN": {"a_A": 3.114, "c_A": 5.103}, "PBEsol": {"a_A": 3.114, "c_A": 5.096}, "LDA": {"a_A": 3.091, "c_A": 5.051}, "gap_eV": {"r²SCAN+rVV10": 2.83, "r²SCAN": 2.84, "PBEsol": 2.46, "LDA": 2.46, "HSE06": 3.63}}, "layered hexagonal (held flat)": {"r²SCAN+rVV10": {"a_A": 3.11, "c_A": 4.781, "c_over_a": 1.538, "mean_u": 0.5, "least_and_most_buckling_of_a_column_A": [0.0, 0.0], "volume_per_cation_site_A3": 20.02, "by_element": {"Al": {"coordination": 3.3, "bond_A": 1.805, "bader_charge_e": 2.51}, "B": {"coordination": 2.9, "bond_A": 1.466, "bader_charge_e": 2.29}, "Sc": {"coordination": 3.9, "bond_A": 2.016, "bader_charge_e": 1.86}, "N": {"coordination": 2.8, "bond_A": 1.759, "bader_charge_e": -2.33}}, "mean_stress_in_the_plane_GPa": -32.3}, "r²SCAN": {"a_A": 3.114, "c_A": 4.827}, "PBEsol": {"a_A": 3.114, "c_A": 4.731}, "LDA": {"a_A": 3.091, "c_A": 4.666}, "gap_eV": {"r²SCAN+rVV10": 2.63, "r²SCAN": 2.7, "PBEsol": 2.11, "LDA": 2.02, "HSE06": 3.45}, "last_filled_and_first_empty_levels'_shifts_from_the_wurtzite_phase_eV": {"HSE06": [-0.05, -0.23]}}}, "r²SCAN+rVV10_structure_of_the_wurtzite_phase": {"cell_A": [[9.329, 0.0, 0.0], [0.0, 10.772, 0.0], [0.0, 0.0, 10.19]], "fractional_positions": {"Al": "0.9996 0.9971 0.9995; 0.1671 0.2481 0.9987; 0.9996 0.1666 0.2459; 0.1591 0.4122 0.2394; 0.9931 0.0056 0.5044; 0.1545 0.2609 0.5010; 0.0016 0.1748 0.7522; 0.0035 0.4872 0.9697; 0.1565 0.9211 0.2629; 0.9848 0.5004 0.4937; 0.1525 0.7516 0.4996; 0.9806 0.6541 0.7407; 0.1559 0.9126 0.7490; 0.3299 0.1716 0.2601; 0.5006 0.4104 0.2465; 0.5111 0.2521 0.4908; 0.3284 0.4975 0.0007; 0.4926 0.7483 0.9998; 0.5034 0.9188 0.2609; 0.5056 0.7496 0.5107; 0.5046 0.9166 0.7482; 0.8442 0.2502 0.9848; 0.6744 0.1614 0.2554; 0.6733 0.0000 0.5037; 0.8354 0.2579 0.4967; 0.6833 0.1711 0.7393; 0.8363 0.7361 0.0007; 0.8400 0.9192 0.2558; 0.6687 0.5032 0.4968; 0.8267 0.7522 0.5003; 0.6670 0.6663 0.7522; 0.8380 0.9145 0.7491", "B": "0.2003 0.3907 0.7654; 0.9966 0.7088 0.2738; 0.8828 0.3959 0.7493; 0.6179 0.5285 0.0173", "Sc": "0.1405 0.7403 0.0131; 0.3311 0.9973 0.0082; 0.5158 0.2614 0.0078; 0.3320 0.9999 0.4916; 0.3371 0.1671 0.7408; 0.5166 0.4151 0.7545; 0.3249 0.6629 0.2573; 0.3277 0.4878 0.5018; 0.3220 0.6626 0.7459; 0.6750 0.9982 0.9962; 0.8382 0.4217 0.2268; 0.6695 0.6725 0.2411", "N": "0.0001 0.0018 0.1877; 0.1669 0.2447 0.1856; 0.9982 0.1687 0.4362; 0.1432 0.4178 0.4242; 0.9982 0.0090 0.6901; 0.1569 0.2732 0.6932; 0.0074 0.1597 0.9373; 0.1797 0.4061 0.9142; 0.0164 0.4901 0.1500; 0.1361 0.7522 0.2224; 0.9889 0.6708 0.4197; 0.1463 0.9152 0.4439; 0.9647 0.4931 0.6773; 0.1380 0.7495 0.6833; 0.9812 0.6505 0.9213; 0.1562 0.9134 0.9344; 0.3301 0.0003 0.2220; 0.5043 0.2406 0.2074; 0.3282 0.1885 0.4476; 0.5142 0.4153 0.4272; 0.3291 0.9841 0.6950; 0.5202 0.2417 0.6728; 0.3368 0.1751 0.9430; 0.5131 0.4479 0.9549; 0.3319 0.4825 0.1868; 0.4905 0.7645 0.1826; 0.3299 0.6752 0.4634; 0.5168 0.9104 0.4435; 0.3057 0.4731 0.7042; 0.5082 0.7550 0.6944; 0.3275 0.6630 0.9539; 0.5020 0.9056 0.9314; 0.6702 0.9950 0.2012; 0.8325 0.2374 0.1734; 0.6758 0.1640 0.4403; 0.8262 0.4183 0.4301; 0.6740 0.0017 0.6918; 0.8454 0.2661 0.6831; 0.6816 0.1733 0.9217; 0.8634 0.3958 0.8918; 0.6490 0.4994 0.1561; 0.8669 0.7506 0.1944; 0.6646 0.6692 0.4390; 0.8352 0.9174 0.4416; 0.6496 0.5202 0.6710; 0.8267 0.7526 0.6860; 0.6607 0.6530 0.9573; 0.8468 0.8996 0.9359"}}, "run_times": ["one phase's search with PET-MAD, and its r²SCAN+rVV10 relaxations in our DFT code, 2 runs (96 atoms): 271 to 345 s each on 8 vCPUs (AMD EPYC).", "one phase's r²SCAN+rVV10 relaxations in our DFT code as a clamped film, with starts and steps from PET-MAD (96 atoms): 153 s on 8 vCPUs (AMD EPYC).", "one route's r²SCAN+rVV10 relaxations and elastic bands in our DFT code, with starts and steps from PET-MAD (96 atoms): 2,005 s on 8 vCPUs (Intel Xeon).", "r²SCAN+rVV10 single points in our DFT code, with a search for lower electronic states and Bader charges (96 atoms): 440 s on 8 vCPUs (Intel Xeon).", "the phases, bands and saddle relaxed again in r²SCAN, in our DFT code, with steps from PET-MAD (96 atoms): 471 s on 8 vCPUs (Intel Xeon).", "r²SCAN single points in our DFT code, with a search for lower electronic states (96 atoms): 239 s on 8 vCPUs (Intel Xeon).", "the phases, bands and saddle relaxed again in PBEsol, in our DFT code, with steps from PET-MAD (96 atoms): 421 s on 8 vCPUs (Intel Xeon).", "PBEsol single points in our DFT code, with a search for lower electronic states (96 atoms): 86 s on 8 vCPUs (Intel Xeon).", "the phases, bands and saddle relaxed again in LDA, in our DFT code, with steps from PET-MAD (96 atoms): 463 s on 8 vCPUs (Intel Xeon).", "LDA single points in our DFT code, with a search for lower electronic states (96 atoms): 93 s on 8 vCPUs (Intel Xeon).", "HSE06 single points in our DFT code, with a search for lower electronic states (96 atoms): 25 s on one H100."]}